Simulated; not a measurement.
{"formula": "Ba7Ge6", "space_group": "Pnma", "property": "surface energy and work function", "of": {"face": "(0 1 0)", "terminations": ["BaGe2, with Ba at 2.18 Å beneath it as cut", "Ba, with Ba at 0.51 Å and Ge at 1.65 Å beneath it as cut"]}, "method": {"name": "r²SCAN on a slab", "program": "dft", "known_error": "In our r²SCAN tests, work functions were 0.2 eV too low on average and up to 0.7 (37 faces of 16 crystals), and five elements' mean surface energies within 21% of measurement; compounds' are untested."}, "notes": ["The surface stress is rough: in our test on one face of a metal, it went from 0.8 to 1.9 N/m with the mesh and the thickness.", "The cut breaks 18.9 Ba–Ge (3.37 to 3.87 Å) and 10.8 Ba–Ba (3.96 to 4.10 Å) bonds per nm², for the two new faces together.", "The slab's two sides differ, so its energy and stress are their means, and any pair of numbers is in the order of the terminations.", "The slab is bare and stoichiometric. A learned potential (PET-OMat) chose its cut and starting positions, from which r²SCAN relaxed it, with its middle held. A reconstruction may have been missed, and no other thickness was tried."], "values": {"mean_surface_energy_J_per_m2": 0.63, "work_function_eV": [2.37, 2.44], "mean_tensile_surface_stress_averaged_over_directions_N_per_m": 0.5, "outer_atoms_move_out_from_slab_middle_A": [{"Ba": 0.36, "Ge": {"least": -0.3, "greatest": -0.13}}, {"Ba": 0.0}]}, "structure": {"cell": {"a": 8.187, "b": 24.761, "c": 9.043}, "sites": [["Ba", "4c", 0.215, 0.25, 0.0329], ["Ba", "8d", 0.0412, 0.1619, 0.6822], ["Ba", "8d", 0.1142, 0.6411, 0.8134], ["Ba", "8d", 0.1569, 0.5186, 0.1775], ["Ge", "4c", 0.1175, 0.25, 0.388], ["Ge", "4c", 0.3353, 0.25, 0.5828], ["Ge", "8d", 0.0064, 0.55, 0.5339], ["Ge", "8d", 0.216, 0.0951, 0.9759]], "relaxed_in": "r²SCAN", "starting_structure": "a calculated one from the Materials Project", "slab": {"atoms": 52, "thickness_A": 24.8, "surface_cell": {"a": 8.19, "b": 9.04, "gamma": 90.0}}}, "ground_state": {"method": "r²SCAN", "program": "dft", "energy_above_hull_meV_per_atom": 10, "magnetic_order": "none"}, "notes_on_the_results": {"notes": ["Another cut of this face gives 0.68 J/m², as the mean of its two sides."]}, "run_times": {"this_property": ["The learned potential PET-OMat, first guess at the structure, which DFT may not use (52 atoms): 11 s on 4 vCPUs (Intel Xeon).", "The learned potential PET-OMat, screening and relaxations of candidate slabs, 3 runs (at most 112 atoms): from 67 s (1 face) to 10 min (12 faces) on 16 vCPUs, summing to 13 min.", "r²SCAN relaxation in a fixed cell, 6 runs (cell with vacuum): from 2.9 min (52 atoms, 20 k-points, 7 steps) to 21 min (104 atoms, 10 k-points, 17 steps) on 16 vCPUs (AMD EPYC), summing to 45 min.", "r²SCAN single point, 10 runs: from 82 s (52 atoms, 126 k-points) to 5.9 min (104 atoms, 21 k-points, cell with vacuum) on 16 vCPUs (AMD EPYC), summing to 33 min.", "Together these used 24 vCPU-hours.", "These runs were for 6 cuts of its faces together."]}}